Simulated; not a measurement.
{"formula": "K2O2", "space_group": "Cmce", "property": "spin–orbit splittings at the band edges", "method": {"name": "r²SCAN with spin–orbit coupling", "program": "dft", "known_error": "In our tests on 11 semiconductors with no atom heavier than tellurium, r²SCAN's split-off energies were typically 5% under the measured ones (in Carrier and Wei, arXiv:cond-mat/0403409), while its gaps are usually too narrow, and its spin splittings have had only one test against measurement (Sakano et al., arXiv:1205.3005)."}, "notes": ["The bands, and so the gap, were made self-consistent with spin–orbit coupling, with no atom moved.", "The crystal has an inversion, which with time reversal keeps every level twofold, so no band's spins are split.", "Coordinates of k are in the reciprocal axes of the conventional cell.", "The remaining notes are on the crystal's structure and ground state.", "The gap in r²SCAN is typically 20 to 30% too narrow, by our tests."], "values": {"r²SCAN_gap_without_the_coupling_eV": 2.95, "r²SCAN_gap_with_the_coupling_eV": 2.95, "valence_top_at": "zone-boundary point k = (0, 1, 0)", "conduction_bottom_at": "near k = (0, 0.33, 0)", "valence_spin_splitting_meV": 0, "valence_spin_splitting_coefficient_α_eV_Å": 0, "conduction_spin_splitting_meV": 0, "conduction_spin_splitting_coefficient_α_eV_Å": 0}, "structure": {"cell": {"a": 6.694, "b": 6.961, "c": 6.45}, "sites": [["K", "8e", 0.25, 0.159, 0.25], ["O", "8f", 0, 0.0874, 0.5687]], "relaxed_in": "r²SCAN", "starting_structure": "a measured one from the Crystallography Open Database"}, "ground_state": {"method": "r²SCAN", "program": "dft", "energy_above_hull_meV_per_atom": 0, "magnetic_order": "none"}, "notes_on_the_results": {"notes": ["Without the coupling, neither edge is a threefold level that lies clear of the other bands, so no split-off energy is given."]}, "run_times": {"this_property": ["r²SCAN+SOC single point with band energies (8 atoms, 72 k-points, with a search for the band edges over many further k-points): 7 s on 16 vCPUs (AMD EPYC)."]}}